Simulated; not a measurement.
{"formula": "PbVO3Cl", "space_group": "Pnma", "property": "relaxed structure and ground state", "method": {"name": "r²SCAN+D4", "program": "dft", "in_general": "The crystal is relaxed with density functional theory in a plane-wave PAW code, using r²SCAN+D4, with spin. That is r²SCAN, a meta-GGA functional, with the D4 correction for dispersion forces. DFT starts from a learned potential's guess (PET-MAD or PET-OMat) where that lies near the starting structure, and from the starting structure too where the guess goes far. A few collinear magnetic orders are tried wherever a moment survives, and the relaxation keeps the starting symmetry unless such an order lowers it. All this is at 0 K, for perfectly ordered crystals, without zero-point energy, spin–orbit coupling or a Hubbard U. D4 adds an attraction between pairs of atoms, whose strength goes by their elements, their numbers of neighbours and their estimated charges, and a term for triples. For many elements the pairs' strength can change abruptly with the number of neighbours, which put steps of up to 40 meV per atom in the energies of their measured crystals as we scaled the cells. Such steps turned up with Be, Na, Mg, K, Ca, Cr, Mn, Fe, Co, Ni, Rb, Sr, Tc, Ru, Pd, In, Sn, Cs, Ba, Eu, Re, Os, Tl and Pb, though seldom with some of them. Smaller ones, of up to about 7 meV per atom, also turned up with some of the other elements, most often Mo and W.", "caveats": ["Spin–orbit coupling, which is left out, may narrow this gap. In our tests on 186 insulators with lead, pooled over methods from PBE and r²SCAN to hybrids and G₀W₀, it took 0.3 eV off the gap in the median, and up to 1.4."]}, "notes": ["The dispersion term of r²SCAN+D4 can change abruptly with an atom's number of neighbours. As we scaled measured crystals' cells, this put steps of up to 13 meV per atom in the energies of some with Pb. We didn't check this crystal or its elements' references for such a step. One could make its cell and energy wrong."], "values": {"volume_Å3_per_atom": 15.95, "density_g_per_cm3": 5.93, "formation_energy_eV_per_atom": -2.135, "band_gap_eV": 2.45, "least_direct_gap_eV": 2.54, "magnetic_order": "none"}, "structure": {"cell": {"a": 10.123, "b": 5.254, "c": 7.198}, "sites": [["Pb", "4c", 0.1726, 0.25, 0.1055], ["V", "4c", 0.0281, 0.25, 0.5682], ["O", "4c", 0.139, 0.25, 0.7282], ["O", "8d", 0.088, 0.0063, 0.3887], ["Cl", "4c", 0.3957, 0.25, 0.4463]], "relaxed_in": "r²SCAN+D4", "starting_structure": "a measured one from the Crystallography Open Database", "before_relaxation": {"space_group": "Pnma", "cell": {"a": 10.022, "b": 5.287, "c": 7.171}, "sites": [["Pb", "4c", 0.1701, 0.25, 0.1154], ["V", "4c", 0.0274, 0.25, 0.5681], ["O", "4c", 0.1401, 0.25, 0.7284], ["O", "8d", 0.0892, 0.0084, 0.3867], ["Cl", "4c", 0.3951, 0.25, 0.447]]}}, "measured": ["Measured at 153 K: a = 10.022 Å, b = 5.287 Å and c = 7.171 Å (Sahin and Emirdag-Eanes, Zeitschrift für Kristallographie - New Crystal Structures 222, 159, 2007; COD 8102966). The relaxed volume is 0.8% larger. In the measured cell, the relaxed fractional coordinates put every atom within 0.08 Å of its measured place."], "notes_on_the_results": {"notes": ["Relaxed PbVO₃Cl: space group Pnma, 24 atoms in the primitive cell, 15.95 Å³ per atom, 5.93 g/cm³", "Neighbours: Pb has 3 O (2 at 2.55 and 1 at 2.74 Å) and 4 Cl (1 at 2.83, 2 at 2.95 and 1 at 3.33 Å) [4 more O at 3.18 to 3.36 Å]. V has 5 O (1 at 1.61, 2 at 1.81 and 2 at 1.92 Å) [VO₅ square pyramid]. O1 has 1 V at 1.61 Å and 1 Pb at 2.74 Å (V–O–Pb 143°). O2 has 2 V at 1.81 and 1.92 Å (100° apart) and 1 Pb at 2.55 Å. Cl has 4 Pb (1 at 2.83, 2 at 2.95 and 1 at 3.33 Å). The shortest V–V distance is 2.86 Å and Pb–V 3.64 Å.", "The strongest bonds, judged by their lengths, form layers, and the shortest contact between those is Pb–O at 3.18 Å.", "DFT ends in this structure both from the starting structure and from a learned potential's guess.", "Formation energy: −2.135 eV per atom, from fcc Pb (space group Fm-3m), bcc V (space group Im-3m), O₂ molecules and Cl₂ molecules.", "Magnetism: no moments survive from a start with parallel spins.", "Band gap (r²SCAN+D4): 2.45 eV, indirect, from a point near k = (0.13, 0, 0) to the zone-boundary point k = (0.5, 0, 0.5). The least direct gap is 2.54 eV, at Γ. Spin–orbit coupling, which is left out, may narrow this gap. In our tests on 186 insulators with lead, pooled over methods from PBE and r²SCAN to hybrids and G₀W₀, it took 0.3 eV off the gap in the median, and up to 1.4. Here k is in the reciprocal axes of the conventional cell."]}, "run_times": {"this_calculation": ["The learned potential PET-OMat, first guess at the structure, which DFT may not use (24 atoms): 11 s on 4 vCPUs (AMD EPYC).", "r²SCAN+D4 single point, 2 runs (24 atoms, 36 k-points, spin-polarised): 34 s each on 4 vCPUs (AMD EPYC).", "r²SCAN+D4 relaxation, 2 runs (24 atoms): 10 s (108 k-points, 2 steps) and 14 s (36 k-points, 9 steps) on 16 vCPUs (AMD EPYC).", "r²SCAN+D4 relaxation, 2 runs (24 atoms, 16 k-points): 16 s (5 steps) and 18 s (6 steps) on 4 vCPUs (AMD EPYC).", "r²SCAN+D4 single point with band energies, 2 runs (24 atoms, 36 k-points): 7 s (bands at 47 k-points) and 20 s (bands at 64 k-points) on 16 vCPUs.", "r²SCAN+D4 single point with band energies (24 atoms, 36 k-points, bands at 16 k-points): 14 s on 4 vCPUs (AMD EPYC).", "Together these used 22 vCPU-minutes."]}}